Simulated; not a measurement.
{"formula": "Na2ZnGe2Se6", "space_group": "I4/mcm", "property": "relaxed structure and ground state", "method": {"name": "OFR2", "program": "VASP 6.6.1", "in_general": "The crystal is relaxed with density functional theory in VASP, a plane-wave PAW code, using OFR2, a meta-GGA functional that takes the density's Laplacian in place of the orbitals' kinetic energy, with spin. DFT starts from a learned potential's guess (PET-MAD or PET-OMat) where that lies near the starting structure, and from the starting structure too where the guess goes far. A few collinear magnetic orders are tried wherever a moment survives, and the relaxation keeps the starting symmetry unless such an order lowers it. All this is at 0 K, for perfectly ordered crystals, without zero-point energy, spin–orbit coupling, a Hubbard U or long-range dispersion forces. VASP gives the energies, forces and stresses, and our own optimiser moves the atoms and the cell, with the stress corrected for the finite cutoff. In our tests 14 of 17 magnets with up to four atoms gave a result, for 4 to 38 core-hours each, and most larger ones hadn't after three hours on 16 CPUs. Its stress missed its energy's slope by enough to move the volumes of elemental H, Mn and Fe by 4 to 5%, and its forces on Zr were noisy by up to 0.08 eV/Å. Two elements that it doesn't take here converged in it to energies that seem too low by over 0.1 eV per atom, and a compound could do the same.", "caveats": ["In our tests this functional took one or more elements, which it isn't run on, to energies that seem too low by over 0.1 eV per atom. A compound could do the same."]}, "structure": {"cell": {"a": 7.725, "c": 18.684}, "sites": [["Na", "8f", 0, 0, 0.1179], ["Zn", "4b", 0, 0.5, 0.25], ["Ge", "8g", 0, 0.5, 0.0855], ["Se", "8h", 0.1646, 0.6646, 0], ["Se", "16l", 0.1694, 0.6694, 0.3377]], "relaxed_in": "OFR2", "starting_structure": "a measured one from the Crystallography Open Database", "before_relaxation": {"space_group": "I4/mcm", "cell": {"a": 7.757, "c": 18.734}, "sites": [["Na", "8f", 0, 0, 0.1171], ["Zn", "4b", 0, 0.5, 0.25], ["Ge", "8g", 0, 0.5, 0.0853], ["Se", "8h", 0.1623, 0.6623, 0], ["Se", "16l", 0.1683, 0.6683, 0.3386]]}}, "values": {"volume_Å3_per_atom": 25.34, "density_g_per_cm3": 4.35, "formation_energy_eV_per_atom": -0.645, "band_gap_eV": 1.41, "least_direct_gap_eV": 1.52, "magnetic_order": "none"}, "measured": ["Measured at an unlisted temperature: a = 7.757 Å and c = 18.734 Å (Zhou et al., Dalton Transactions, 2016; COD 7038847). The relaxed volume is 1.1% smaller. In the measured cell, the relaxed fractional coordinates put every atom within 0.03 Å of its measured place."], "notes_on_the_results": {"notes": ["Relaxed Na₂ZnGe₂Se₆: space group I4/mcm, 22 atoms in the primitive cell, 25.34 Å³ per atom, 4.35 g/cm³", "Neighbours: Na has 8 Se (4 at 2.99 and 4 at 3.63 Å). Zn has 4 Se at 2.47 Å [ZnSe₄ tetrahedron, angles 97 to 116°]. Ge has 4 Se (2 at 2.34 and 2 at 2.41 Å) [GeSe₄ tetrahedron, angles 97 to 114°]. Se1 has 2 Ge at 2.41 Å (83° apart) and 4 Na at 3.63 Å. Se2 has 1 Ge at 2.34 Å, 1 Zn at 2.47 Å (Ge–Se–Zn 79°) and 2 Na at 2.99 Å. The shortest Zn–Ge distance is 3.07 Å, Ge–Ge 3.20 Å and Na–Ge 3.91 Å.", "Formation energy: −0.645 eV per atom, from bcc Na (space group Im-3m), hcp Zn (space group P6_3/mmc), Ge (space group Fd-3m) and trigonal Se (space group P3_121).", "Magnetism: no moments survive from a start with parallel spins.", "Band gap (OFR2): 1.41 eV, indirect, from a point near k = (0.23, 0.23, 0) to the zone-boundary point k = (0, 0, 1). The least direct gap is 1.52 eV, at the zone-boundary point k = (0, 0, 1). Here k is in the reciprocal axes of the conventional cell."]}, "run_times": {"this_calculation": ["VASP, OFR2 single point, 2 runs (22 atoms): 3.3 min (9 k-points, spin-polarised, light settings) and 6.9 min (36 k-points) on 16 vCPUs (AMD EPYC).", "The learned potential PET-OMat, finite-difference Hessian to precondition DFT's relaxation (22 atoms): 9 s on 4 vCPUs (AMD EPYC).", "VASP, OFR2 relaxation (22 atoms, 9 k-points, 4 steps): 14 min on 16 vCPUs (AMD EPYC).", "VASP, OFR2 single point with band energies (22 atoms, 3×3×3 k-mesh, bands at 57 k-points): 18 min on 16 vCPUs (AMD EPYC).", "Together these used 11 vCPU-hours."]}}